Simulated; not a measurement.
{"formula": "HgGeSe", "space_group": "Pmn2_1", "property": "quasiparticle band gap", "method": {"name": "G₀W₀ from r²SCAN, without phonons or spin–orbit coupling, but for the values that name the coupling", "program": "dft", "known_error": "In our tests on 16 semiconductors with heavy atoms, none an oxide, G₀W₀ from r²SCAN missed the measured band gap by 0.2 eV on average without spin–orbit coupling, and by 0.13 with it."}, "notes": ["For the gap with spin–orbit coupling, each band edge is moved as the coupling moves it in r²SCAN.", "The DFT code gives the quasiparticle levels, and our own scripts extrapolate them in plane waves and k-points and interpolate them onto a denser mesh of k-points.", "Coordinates of k are in the reciprocal axes of the conventional cell."], "caution": "The crystal's structure or ground state is in some doubt; see the notes after the results.", "values": {"band_gap_eV": 0.8, "gap_type": "indirect", "valence_top_at": "near k = (0.1, 0, 0.29)", "conduction_bottom_at": "zone-boundary point k = (0.5, 0, 0.5)", "least_direct_gap_eV": 1.51, "least_direct_gap_at": "near k = (0, 0.06, 0.32)", "numerical_error_eV": 0.09, "quasiparticle_weight_at_valence_top": 0.76, "quasiparticle_weight_at_conduction_bottom": 0.79, "gap_between_the_same_states_in_r²SCAN_eV": 0.48, "gap_between_the_same_states_with_bare_exchange_eV": 4.1, "band_gap_with_spin_orbit_eV": 0.7, "least_direct_gap_with_spin_orbit_eV": 1.43}, "structure": {"cell": {"a": 3.644, "b": 7.457, "c": 5.806}, "sites": [["Hg", "2a", 0, 0.0284, 0], ["Ge", "2a", 0, 0.6318, 0.353], ["Se", "2a", 0, 0.6026, 0.7954]], "relaxed_in": "r²SCAN+rVV10", "starting_structure": "a calculated one from the Alexandria database"}, "ground_state": {"method": "r²SCAN+rVV10", "program": "dft", "energy_above_hull_meV_per_atom": 83, "band_gap_eV": 0.43, "band_gap_with_spin_orbit_eV": 0.34, "magnetic_order": "none"}, "notes_on_the_results": {"notes": ["G₀W₀ starts from r²SCAN without rVV10, whose gap on this structure is 0.48 eV.", "On 64 k-points, with the screening and the empty bands cut off at 100 eV, G₀W₀'s gap is an unconverged 0.59 eV. Extrapolating the mesh, from 32 and 64 points, changes that by 0.00 eV. Extrapolating the basis, by runs with harder PAW files and cutoffs of up to 260 eV on a coarser mesh, and by a remainder that is fitted to higher cutoffs in small cells, changes it by +0.20 eV. An edge lies between the mesh's points, where the correction is interpolated. The numerical error is about ±0.09 eV, mostly from carrying the basis's effect from the coarser mesh to the edge states.", "The remaining notes are on the crystal's structure and ground state.", "The crystal's relaxation moved far from the starting structure.", "Another structure of this formula, one from Alexandria in space group P2_1/m, lies 12 meV per atom below the crystal."]}, "run_times": {"this_property": ["G₀W₀@r²SCAN quasiparticle energies with their ground state, 5 runs (6 atoms): from 13 s (4 k-points, 408 bands, 100 eV screening cutoff) to 1.9 min (4 k-points, 1,552 bands, 260 eV screening cutoff) on 4 vCPUs (AMD EPYC), summing to 4.0 min.", "G₀W₀@r²SCAN quasiparticle energies with their ground state (6 atoms, 64 k-points, 408 bands, 100 eV screening cutoff): 23 s on 16 vCPUs (AMD EPYC).", "r²SCAN+rVV10 single point with band energies, 2 runs (6 atoms, 144 k-points): 12 s (bands at 16 k-points) and 13 s (bands at 4 k-points) on 4 vCPUs (AMD EPYC).", "r²SCAN single point, 2 runs (6 atoms): 8 s (60 k-points) and 14 s (240 k-points) on 4 vCPUs (AMD EPYC).", "r²SCAN single point with band energies, 5 runs (6 atoms, 144 k-points): from 11 s (bands at 10 k-points) to 23 s (bands at 164 k-points) on 4 vCPUs (AMD EPYC), summing to 72 s.", "r²SCAN+SOC single point with band energies (6 atoms, 96 k-points, with a search for the band edges over many further k-points): 15 s on 16 vCPUs (AMD EPYC).", "r²SCAN single point with band energies (6 atoms, 144 k-points, bands at 4 k-points): 12 s on 4 vCPUs (AMD EPYC).", "Together these used 35 vCPU-minutes."]}}